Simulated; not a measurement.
{"formula": "YCuSi", "space_group": "P6_3/mmc", "property": "core-level binding energy in X-ray photoemission", "of": {"line": "Cu 2p3/2"}, "method": {"name": "HSE06 without the valence electrons' spin–orbit coupling, with a core electron lifted to the Fermi level on one atom in a supercell of 54 atoms, and the valence electrons relaxed (ΔSCF)", "program": "our DFT code", "known_error": "In our tests without moments, this calculation in HSE06 put 15 measured lines of elements past Ti too low by 0.4 to 2.8 eV, so only differences between one element's crystals should be set against measurements."}, "notes": ["The energies are the calculation's own, with no measured line to set their scale. In the supercell, our DFT code's search for a lower state of the electrons was off. Satellites, vibrations and surfaces are left out."], "structure": {"cell": {"a": 4.098, "c": 7.679}, "sites": [["Y", "2a", 0, 0, 0], ["Cu", "2c", "1/3", "2/3", 0.25], ["Si", "2d", "1/3", "2/3", 0.75]], "relaxed_in": "r²SCAN", "starting_structure": "a measured one from the Crystallography Open Database"}, "values": {"binding_energy_from_the_fermi_level_eV": 931.01, "counted_from": "the Fermi level"}, "ground_state": {"method": "r²SCAN", "program": "our DFT code", "energy_above_hull_meV_per_atom": 0, "magnetic_order": "none"}, "notes_on_the_results": {"notes": ["The same calculation in plain r²SCAN gives 936.44 eV. Part of that difference is the core's own, and alike in all of the element's crystals.", "The remaining notes are on the crystal's structure and ground state.", "An estimate puts this formula's other structure higher. It rests on a stored DFT result in ABINIT's r²SCAN, shifted by a fit to the scale of our DFT code's r²SCAN. Only the shift depends on a structure that a learned potential relaxed."]}, "run_times": {"this_property": ["Our DFT code, HSE06 single point (6 atoms, 216 k-points): 4.3 min on 16 vCPUs (Intel Xeon).", "Our DFT code, HSE06 ΔSCF core-level binding energy from a ground state and a spin-polarised core-hole run (54 atoms, 24 k-points): 2.1 h on 32 vCPUs (Intel Xeon).", "Our DFT code, r²SCAN single point (6 atoms, 216 k-points): 10 s on 4 vCPUs (Intel Xeon).", "Our DFT code, r²SCAN ΔSCF core-level binding energy from a ground state and a spin-polarised core-hole run (54 atoms, 24 k-points): 5.8 min on 16 vCPUs (Intel Xeon).", "Together these used 71 vCPU-hours."]}}